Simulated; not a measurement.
{"formula": "Gd2Fe17", "space_group": "R-3m", "property": "magnetic moments under pressure", "method": {"name": "r²SCAN, from cells of slightly less and more volume with the shape and atoms relaxed, at 0 K", "program": "dft", "known_error": "In our tests of r²SCAN on three strongly magnetic metals, the net moment's fall with pressure was within 12% of the measured one in two of them, but three times too small in YFe₂, and in 29 crystals whose d ln m/d ln V was 1 or more, another meta-GGA found no magnetic order in half, and typically differed by a factor of two in the rest."}, "notes": ["The remaining notes are on the crystal's structure and ground state.", "r²SCAN puts the magnetic metals Cr, Fe and Co too low in energy beside many of their compounds, so one that has been made can seem unstable, most of all where that element is among its competing phases.", "r²SCAN can give a metal moments that are too large, or that the real one lacks, and can choose the wrong order."], "values": {"log_moment_slope_with_log_volume": 0.42, "hydrostatic_bulk_modulus_GPa": 138}, "structure": {"cell": {"a": 8.582, "c": 12.369}, "sites": [["Gd", "6c", 0, 0, 0.3402], ["Fe", "6c", 0, 0, 0.0966], ["Fe", "9d", 0.5, 0, 0.5], ["Fe", "18f", 0.2918, 0, 0], ["Fe", "18h", 0.166, 0.834, 0.1783]], "relaxed_in": "r²SCAN", "starting_structure": "a measured one from the Crystallography Open Database"}, "ground_state": {"method": "r²SCAN", "program": "dft", "energy_above_hull_meV_per_atom": 5, "magnetic_order": "ferrimagnetic"}, "notes_on_the_results": {"notes": ["With 2% less and more volume (steps of 0.02 in ln V), and the shape and atoms relaxed, in the same magnetic order, the pressure changes by +2.91 and −2.61 GPa, which is a bulk modulus of 138 GPa. Each 1% of volume changes a by 0.34% and c by 0.32%.", "The integral of the spin density's size, which is 3.51 μB per atom, changes by −0.83% when squeezed and by +0.85% when stretched, so d ln m/d ln V is 0.42. The net moment changes by −0.262 and +0.295 μB per formula unit."]}, "run_times": {"this_property": ["r²SCAN relaxation in a fixed cell, 5 runs (19 atoms, 400 k-points, spin-polarised): from 23 s (1 step) to 2.0 min (4 steps) on 16 vCPUs, summing to 5.9 min."]}}